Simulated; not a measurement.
{"formula": "Ba2MgP2", "space_group": "Cmc2_1", "property": "band gap under pressure", "method": {"name": "r²SCAN+rVV10, from cells of slightly less and more volume with the shape and atoms relaxed, at 0 K", "program": "dft", "known_error": "In our tests of r²SCAN on nine mostly stiff crystals without moments, the gap's dE/d ln V was on average 1.0 eV from the measured one and its dE/dP 7 meV per GPa, though a soft crystal's error per GPa can be many times that."}, "notes": ["The remaining notes are on the crystal's structure and ground state.", "The gap in r²SCAN+rVV10 is typically 20 to 30% too narrow, by our tests."], "caution": "Some of these results are doubtful; see the notes after them.", "values": {"gap_slope_with_pressure_meV_per_GPa": -24.2, "gap_slope_with_log_volume_eV": 1.02, "least_direct_gap_slope_with_log_volume_eV": 0.58, "hydrostatic_bulk_modulus_GPa": 41.9}, "structure": {"cell": {"a": 4.468, "b": 16.898, "c": 8.002}, "sites": [["Ba", "4a", 0, 0.0445, 0], ["Ba", "4a", 0, 0.2033, 0.3273], ["Mg", "4a", 0, 0.4074, 0.1397], ["P", "4a", 0, 0.1674, 0.7097], ["P", "4a", 0, 0.4458, 0.8061]], "relaxed_in": "r²SCAN+rVV10", "starting_structure": "a calculated one, made by putting other elements into a structure from the Materials Project or the Crystallography Open Database and relaxing it with the learned potential PET-OMat"}, "ground_state": {"method": "r²SCAN+rVV10", "program": "dft", "energy_above_hull_meV_per_atom": 0, "band_gap_eV": 1.2, "magnetic_order": "none"}, "notes_on_the_results": {"notes": ["With 2% less and more volume (steps of 0.02 in ln V), and the shape and atoms relaxed, the pressure changes by +0.87 and −0.80 GPa, which is a bulk modulus of 41.9 GPa. Each 1% of volume changes a by 0.28%, b by 0.37% and c by 0.34%.", "The r²SCAN+rVV10 gap changes by −21 meV when squeezed and by +20 meV when stretched, so dE/d ln V is 1.02 eV and dE/dP is −24.2 meV per GPa.", "The least direct gap changes by −12 meV when squeezed and by +11 meV when stretched, so its dE/d ln V is 0.58 eV and its dE/dP is −14.0 meV per GPa.", "A slope of under 1 eV in the volume is within the method's error, so even its sign is unsure."]}, "run_times": {"this_property": ["r²SCAN+rVV10 relaxation in a fixed cell, 6 runs (10 atoms, 160 k-points): from 8 s (1 step) to 20 s (5 steps) on 16 vCPUs, summing to 93 s.", "r²SCAN+rVV10 single point with band energies, 3 runs (10 atoms, 45 k-points): from 13 s (bands at 26 k-points) to 16 s (bands at 30 k-points) on 4 vCPUs (Intel Xeon), summing to 44 s.", "Together these used 28 vCPU-minutes."]}}